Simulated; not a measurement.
{"formula": "NiPdSe4", "space_group": "P2/m", "property": "Bader charges", "method": {"name": "r²SCAN+rVV10, with Bader's analysis of the density", "program": "our DFT code", "known_error": "In our tests on over 100 crystals, our DFT code's and VASP's mean charges of an element differed by 0.01 e in the median, and by about 0.3 e at most, in perchlorates, where our DFT code's match a calculation with all the electrons."}, "notes": ["A Bader charge is not an oxidation state: in a salt it's usually smaller, and in an alloy it also counts how the atoms share the space.", "Our own script averages the atoms' charges, and gives any maximum of the density on a bond between two like atoms of a non-metal or metalloid to those atoms.", "Electrons between the atoms, as in an electride, count as an atom's unless the density has a maximum there."], "values": {"mean_charges_e": {"Ni": 0.49, "Pd": 0.27, "Se": -0.19}, "mean_basin_volumes_Å3": {"Ni": 10.6, "Pd": 15.7, "Se": 21.9}}, "structure": {"cell": {"a": 4.921, "b": 3.64, "c": 6.351, "beta": 89.53}, "sites": [["Ni", "1a", 0, 0, 0], ["Pd", "1f", 0, 0.5, 0.5], ["Se", "2m", 0.2603, 0, 0.6799], ["Se", "2n", 0.2503, 0.5, 0.1526]], "relaxed_in": "r²SCAN+rVV10", "starting_structure": "a calculated one from the Alexandria database"}, "ground_state": {"method": "r²SCAN+rVV10", "program": "our DFT code", "energy_above_hull_meV_per_atom": 12, "magnetic_order": "none"}, "run_times": {"this_property": ["Our DFT code, r²SCAN+rVV10 single point with Bader charges (6 atoms, 720 k-points): 10 s on 16 vCPUs (AMD EPYC)."]}}